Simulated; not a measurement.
{"formula": "InAlAs2", "space_group": "P-4m2", "property": "point defect", "of": {"defect": "interstitial H"}, "method": {"name": "DD-RSH-CAM supercell at one k-point, with the atoms held where r²SCAN+rVV10 left them after a search in PBEsol, and corrected for its size", "program": "VASP 6.6.1, with our DFT code for the band gap and the permittivities, and pydefect 0.10.1 for the correction", "known_error": "Hydrogen's levels were 0.13 eV from measured ones on average in eight semiconductors."}, "notes": ["Charges from +1 to −1 were calculated, in a supercell of 48 atoms whose images lie 11.0 Å apart. There, at one mean-value k-point, away from Γ, VASP relaxed eleven defect structures with PBEsol, and then, with r²SCAN+rVV10, the best at each charge that the defect held. A relaxation stops, often at its first step in the second functional, once it is predicted to gain under 4 meV more in the first or 8 meV in the second, and that gain is counted. One that runs out of steps may have up to 50 meV left. The size correction (after Kumagai and Oba) uses a static permittivity of 12.1 to 12.3 by axis.", "VASP then ran DD-RSH-CAM on four of the defect's structures and on the perfect cell, with the atoms held. Those are the states that were stable in r²SCAN or might become so, and the hybrid hasn't tested any other charge. The valence-band top is the perfect cell's highest level, moved by r²SCAN's step from its k-point to the true top, and the gap of 1.7 eV is DD-RSH-CAM's by our DFT code. DD-RSH-CAM's share of exact exchange falls from 100% at short range to 10% at long range, which is the inverse of the crystal's electronic permittivity, and is half way between at 0.4 Å.", "Only its likeliest places were calculated, so a lower one may have been missed. Only the nearest neighbours are listed, so longer bonds may be left out.", "The remaining notes are on the crystal's structure and ground state.", "The gap in r²SCAN+rVV10 is typically 20 to 30% too narrow, by our tests."], "caution": "The crystal's structure or ground state is in some doubt; see the notes after the results.", "structure": {"cell": {"a": 4.144, "c": 5.875}, "sites": [["In", "1a", 0, 0, 0], ["Al", "1c", 0.5, 0.5, 0.5], ["As", "2g", 0, 0.5, 0.2714]], "relaxed_in": "r²SCAN+rVV10", "starting_structure": "a calculated one, made by putting other elements into a structure from the Materials Project or the Crystallography Open Database and relaxing it with the learned potential PET-OMat"}, "values": {"host_band_gap_eV": 1.68, "stable_charges": [1, -1], "transition_levels": [{"charges": "+1/-1", "above_valence_band_eV": 1.01, "below_conduction_band_eV": 0.67}]}, "ground_state": {"method": "r²SCAN+rVV10", "program": "our DFT code", "energy_above_hull_meV_per_atom": 12, "magnetic_order": "none"}, "notes_on_the_results": {"notes": ["As the Fermi level rises through the gap, the defect's charge goes from +1 to −1. (+1/−1) lies 1.01 eV above the valence-band top and 0.67 eV below the conduction-band bottom. It takes more than one electron at once (negative U), and there the charge 0 lies 0.66 eV higher by a hydrogen-like estimate.", "Counting from the valence-band top, the study from r²SCAN+rVV10's energies, in HSE06's gap of 1.5 eV, has (+1/−1) at 0.80 eV. That puts (+1/−1) 0.73 eV below HSE06's conduction-band bottom.", "At a charge of +1, it has 1 As at 1.50 Å. At a charge of −1, it has 2 Al at 1.81 to 1.91 Å.", "The remaining notes are on the crystal's structure and ground state.", "Another structure of this formula, one from Alexandria in space group I-42d, lies 12 meV per atom below the crystal."]}, "run_times": {"this_property": ["Our DFT code, r²SCAN DFPT permittivity and Born charges with their ground state (4 atoms, 216 k-points, 1,000-point k-mesh for the density and further k-points of its own for the field's response): 91 s on 4 vCPUs (AMD EPYC).", "Our DFT code, RPA@r²SCAN dielectric matrix at one q-point with its ground state (4 atoms, 4 k-points, 906 empty bands, 150 eV screening cutoff): 3 s on 16 vCPUs (AMD EPYC).", "Our DFT code, DD-RSH-CAM single point (4 atoms, 245 k-points): 14 s on 16 vCPUs (AMD EPYC).", "Our DFT code, DD-RSH-CAM's screened stand-in single point with band energies (4 atoms, 245 k-points, bands at 4 k-points): 40 s on 16 vCPUs (AMD EPYC).", "Our DFT code, r²SCAN single point, 2 runs (4 atoms): 4 s (96 k-points) and 5 s (392 k-points) on 4 vCPUs (AMD EPYC).", "Our DFT code, r²SCAN single point with band energies, 3 runs (4 atoms): from 3 s (96 k-points, bands at 14 k-points) to 5 s (96 k-points, bands at 78 k-points) on 4 vCPUs (AMD EPYC), summing to 12 s.", "Our DFT code, HSE06 single point with band energies (4 atoms, 245 k-points, bands at 4 k-points): 38 s on 16 vCPUs (AMD EPYC).", "Our DFT code, r²SCAN DFPT Γ-point phonons, permittivity and Born charges with their ground state (4 atoms, 216 k-points, 1,000-point k-mesh for the density and further k-points of its own for the field's response): 79 s on 4 vCPUs (Intel Xeon 6975P-C).", "pydefect, finite-size charge corrections, 16 runs: 2 to 4 s each on 4 vCPUs (AMD EPYC), summing to 40 s.", "Its runs, timed or not, include those on the perfect crystal, and the semilocal search for the defect's structures."]}}